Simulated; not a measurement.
{"material": "amorphous SiO₂/largely crystalline HfO₂ with an oxide layer of La", "family": "dipole layers between amorphous silica and largely crystalline hafnia", "design": {"dopant": "La", "codopant": null, "share": 50}, "added_cations_1e14_per_cm2": {"La": 7.26}, "method": "Learned potentials made this structure. NEP89 quenched the two films, and PET-MAD relaxed them, and then, with every mass set to 25 u, melted the middle of the stack at 5000 K, held it at 3200 K for 4.5 ps, cooled it to 1400 K in 9 ps and then to 100 K, and relaxed it. r²SCAN at 500 eV (PAW, Γ point, dipole correction) then relaxed it for up to 12 steps, towards 0.12 eV/Å. Atoms tagged 0 stayed where the potentials put them, and those tagged 2 moved as one body. The undoped stacks' and crystalline oxides' values were calculated beforehand in the DFT code, with the same PAW files. A threshold shift is the vacuum step of a blank, which is the same stack with a layer of HfO₂, less this stack's.", "check_against_measurements": "This method missed its check: for six elements, differences between mean shifts were 0.32 V off, where 0.25 was allowed and predicting no change gives 0.44. That supports a large change's direction, and not its size. The other quantities are unchecked.", "limits": "There is no silicon channel, gate metal or fixed charge, and the layer was put at the interface by hand. The potentials have no explicit long-range electrostatics. PET-MAD's energies favour large dipoles more than r²SCAN's do, so it probably exaggerates differences between layers. The slab's free faces can set its gap. The melt's height is fixed by an assumed volume for each oxide, which the added thickness mostly repeats.", "note": "This is one small glass. Its step scatters from glass to glass by 0.6 to 1.2 V, depending on the layer, so only the mean of many is a prediction. A state's shares are as the DFT code divides it among the atoms, and another division would give other shares.", "zero_of_the_shifts": "The blank only adds HfO₂ to HfO₂, which should shift nothing, yet its vacuum step lies 0.26 ± 0.05 V from that of the stack with no layer, for an unknown cause. So the zero of these shifts is unsure by about that much, and those from the blank were mostly more negative than the measured ones.", "threshold_shift_of_all_cells_V": {"mean": -0.573, "standard_error": 0.06, "cells": 127, "mean_from_the_stack_with_no_layer": -0.309}, "r2SCAN": {"vacuum_step_hafnia_less_silica_eV": -0.713, "slab_gap_eV": 4.156, "highest_filled_state_shares": {"O": 0.92, "Si": 0.0, "Hf": 0.02, "La": 0.06}, "lowest_empty_state_shares": {"O": 0.37, "Si": 0.02, "Hf": 0.05, "La": 0.56}, "threshold_shift_V": -0.78, "largest_force_left_eV_per_angstrom": 0.099, "dopants": {"La": {"effective_coordination_number": 4.7, "oxygen_bond_angstrom": 2.377, "share_of_its_oxygens_on_Si": 0.27, "share_of_its_oxygens_on_Hf": 0.77}}, "Si_O_Si_bridges": 44, "oxygens_on_one_Si": 8, "O_O_bonds": 0}, "HSE06_on_that_structure": {"vacuum_step_hafnia_less_silica_eV": -0.811, "slab_gap_eV": 5.242}, "structure_from_the_learned_potentials": {"cell_angstrom": [10.5, 10.5, 30.0], "elements": "O Si Si O O Si Si O O Si O O Si O O O O O Si O O O O O O O O O Si O O Si O O O Si Si O O O Si O O O Si O O Si O O Si Si Si O Si O O O O Si O O Si Si Si O Si Si O O O O Hf Hf O Hf Hf O O O Hf Hf O O O O O O O O O O Hf O O O Hf Hf Hf O O O O O O Hf O Hf O O O O O O O O O Hf Hf Hf O O O Hf O O O Hf O O Hf Hf Hf O O Hf O O Hf O O Hf O Hf O O La La O La O La La O La La O O O O O O O La", "tags": "10001011111010010011000010101010111011110000100001011100011010100010011012111211221212221212222112122111222112121122222121111112121121222211112211111111111111111111", "positions_angstrom": [[9.976, 10.398, 10.435], [2.773, 7.508, 6.36], [5.548, 6.995, 7.164], [3.584, 1.217, 8.105], [2.895, 0.593, 10.537], [3.217, 6.475, 8.87], [10.201, 5.196, 10.881], [2.538, 6.503, 13.092], [4.922, 9.872, 9.597], [6.291, 9.468, 10.363], [8.228, 2.397, 9.684], [2.497, 7.604, 7.959], [2.201, 9.761, 11.16], [8.548, 8.969, 6.202], [0.393, 4.509, 6.938], [9.593, 8.833, 12.646], [6.854, 7.806, 7.676], [10.115, 5.268, 9.301], [4.163, 0.814, 9.532], [6.601, 7.851, 10.336], [9.142, 8.653, 8.772], [6.147, 5.694, 6.402], [2.276, 0.732, 5.972], [8.913, 0.657, 7.739], [0.993, 4.592, 11.582], [10.33, 0.14, 5.595], [1.247, 10.314, 12.34], [8.212, 4.478, 7.646], [10.146, 10.249, 12.069], [4.796, 1.503, 5.822], [8.989, 4.256, 11.472], [2.027, 4.667, 6.892], [3.039, 6.683, 10.465], [7.498, 2.45, 12.383], [5.164, 1.971, 10.061], [0.05, 9.358, 9.192], [5.246, 3.62, 9.837], [3.277, 8.827, 11.912], [6.196, 9.405, 12.039], [9.965, 6.33, 13.631], [6.69, 4.342, 7.103], [7.545, 0.778, 5.478], [4.416, 7.71, 6.208], [2.776, 3.269, 6.482], [9.969, 1.174, 14.685], [5.593, 3.934, 8.245], [2.401, 5.958, 5.924], [9.656, 5.201, 7.754], [9.346, 6.672, 7.143], [6.556, 4.182, 14.532], [8.824, 0.057, 6.207], [3.438, 7.225, 11.937], [9.222, 7.283, 12.558], [1.324, 8.836, 10.125], [1.202, 10.078, 6.3], [2.55, 5.073, 8.38], [4.798, 6.534, 8.524], [9.782, 6.746, 11.159], [3.969, 4.12, 10.661], [6.364, 1.635, 6.236], [6.56, 4.171, 10.61], [6.475, 1.238, 7.818], [7.796, 3.224, 11.03], [3.366, 1.736, 6.589], [7.773, 1.135, 8.801], [0.888, 9.844, 7.89], [6.348, 7.733, 11.963], [8.456, 7.984, 7.468], [6.737, 3.186, 5.99], [5.0, 6.919, 12.32], [7.413, 10.47, 9.865], [1.851, 8.677, 5.706], [4.885, 8.407, 20.361], [4.564, 2.261, 24.096], [6.761, 7.556, 20.058], [7.608, 2.729, 20.44], [8.126, 9.122, 20.169], [2.813, 1.112, 24.52], [8.034, 1.324, 19.026], [9.335, 7.558, 20.516], [2.811, 10.178, 22.992], [6.316, 10.177, 22.991], [4.162, 4.234, 18.148], [4.564, 3.514, 22.514], [0.889, 4.553, 18.454], [6.316, 8.804, 24.461], [9.814, 8.803, 24.472], [8.075, 8.766, 22.509], [7.972, 3.95, 18.96], [2.812, 6.365, 24.521], [4.419, 9.152, 18.568], [4.564, 0.789, 22.705], [9.811, 4.923, 22.997], [8.063, 6.042, 22.701], [6.315, 1.112, 24.519], [3.761, 3.392, 14.832], [8.152, 5.971, 20.063], [4.563, 7.511, 24.093], [0.842, 3.707, 20.328], [1.056, 8.765, 22.509], [8.066, 3.516, 22.512], [9.751, 2.39, 20.554], [6.328, 2.608, 16.663], [10.048, 7.352, 15.953], [1.063, 0.793, 22.703], [2.81, 4.925, 22.999], [4.562, 6.039, 22.706], [10.233, 0.902, 19.216], [6.488, 4.863, 20.869], [6.315, 3.553, 24.467], [2.736, 4.466, 20.832], [8.066, 0.792, 22.7], [3.034, 9.708, 20.844], [0.501, 2.429, 14.629], [1.062, 3.514, 22.517], [2.809, 8.805, 24.46], [6.313, 6.364, 24.519], [8.066, 2.259, 24.094], [6.313, 4.926, 22.996], [4.613, 4.393, 20.104], [4.565, 8.764, 22.509], [6.3, 9.968, 20.821], [5.402, 10.27, 14.914], [0.12, 9.023, 17.023], [8.565, 6.384, 18.223], [9.793, 4.976, 20.886], [9.135, 9.482, 18.362], [8.065, 7.511, 24.092], [1.18, 10.011, 18.479], [9.809, 3.551, 24.47], [1.178, 6.89, 14.721], [5.156, 4.2, 15.96], [1.06, 7.512, 24.093], [4.179, 6.56, 19.867], [9.81, 6.36, 24.521], [9.814, 10.173, 22.994], [9.813, 1.108, 24.522], [1.061, 6.04, 22.705], [10.151, 5.785, 17.325], [9.836, 10.114, 20.852], [8.53, 1.785, 15.256], [8.214, 2.655, 17.326], [2.813, 3.554, 24.472], [1.063, 2.258, 24.099], [1.58, 2.007, 19.485], [10.136, 1.901, 17.48], [1.71, 2.825, 16.71], [3.736, 0.96, 19.428], [9.536, 0.816, 13.107], [1.05, 8.316, 20.255], [7.606, 7.086, 12.746], [8.723, 4.134, 14.071], [6.343, 1.535, 14.246], [10.466, 10.374, 15.506], [3.888, 9.731, 16.291], [2.844, 4.006, 12.596], [9.124, 4.274, 16.379], [0.898, 7.317, 18.15], [4.624, 6.093, 16.135], [2.008, 8.316, 15.806], [5.547, 2.535, 20.089], [1.447, 5.38, 15.867], [3.278, 1.223, 17.17], [3.155, 6.396, 17.721]]}, "structure_after_r2SCAN": {"cell_angstrom": [10.5, 10.5, 30.0], "elements": "O Si Si O O Si Si O O Si O O Si O O O O O Si O O O O O O O O O Si O O Si O O O Si Si O O O Si O O O Si O O Si O O Si Si Si O Si O O O O Si O O Si Si Si O Si Si O O O O Hf Hf O Hf Hf O O O Hf Hf O O O O O O O O O O Hf O O O Hf Hf Hf O O O O O O Hf O Hf O O O O O O O O O Hf Hf Hf O O O Hf O O O Hf O O Hf Hf Hf O O Hf O O Hf O O Hf O Hf O O La La O La O La La O La La O O O O O O O La", "tags": "10001011111010010011000010101010111011110000100001011100011010100010011012111211221212221212222112122111222112121122222121111112121121222211112211111111111111111111", "positions_angstrom": [[10.07, 10.526, 10.316], [2.773, 7.508, 6.36], [5.548, 6.995, 7.164], [3.584, 1.217, 8.105], [2.87, 0.508, 10.496], [3.217, 6.475, 8.87], [10.1, 5.346, 10.871], [2.583, 6.495, 13.066], [4.947, 9.858, 9.533], [6.299, 9.455, 10.332], [8.179, 2.419, 9.688], [2.497, 7.604, 7.959], [2.185, 9.678, 11.131], [8.548, 8.969, 6.202], [0.393, 4.509, 6.938], [9.327, 9.101, 12.466], [6.854, 7.806, 7.676], [10.115, 5.268, 9.301], [4.156, 0.783, 9.526], [6.64, 7.84, 10.302], [9.142, 8.653, 8.772], [6.147, 5.694, 6.402], [2.276, 0.732, 5.972], [8.913, 0.657, 7.739], [0.846, 4.775, 11.664], [10.33, 0.14, 5.595], [1.216, 10.18, 12.322], [8.212, 4.478, 7.646], [10.143, 10.408, 11.958], [4.796, 1.503, 5.822], [8.862, 4.414, 11.393], [2.027, 4.667, 6.892], [3.039, 6.658, 10.45], [7.442, 2.576, 12.372], [5.139, 1.953, 10.057], [0.05, 9.358, 9.192], [5.162, 3.609, 9.835], [3.293, 8.782, 11.872], [6.142, 9.387, 11.988], [10.037, 6.645, 13.5], [6.69, 4.342, 7.103], [7.545, 0.778, 5.478], [4.416, 7.71, 6.208], [2.776, 3.269, 6.482], [10.077, 1.504, 14.47], [5.593, 3.934, 8.245], [2.401, 5.958, 5.924], [9.656, 5.201, 7.754], [9.346, 6.672, 7.143], [6.527, 4.626, 14.408], [8.824, 0.057, 6.207], [3.478, 7.181, 11.909], [9.181, 7.514, 12.456], [1.278, 8.756, 10.117], [1.202, 10.078, 6.3], [2.55, 5.073, 8.38], [4.798, 6.534, 8.524], [9.666, 6.91, 11.049], [3.868, 4.049, 10.666], [6.364, 1.635, 6.236], [6.465, 4.211, 10.58], [6.475, 1.238, 7.818], [7.725, 3.304, 10.997], [3.366, 1.736, 6.589], [7.773, 1.135, 8.801], [0.888, 9.844, 7.89], [6.346, 7.735, 11.926], [8.456, 7.984, 7.468], [6.737, 3.186, 5.99], [5.032, 6.881, 12.27], [7.435, 10.464, 9.863], [1.851, 8.677, 5.706], [4.996, 8.69, 20.181], [4.671, 2.582, 23.883], [6.864, 7.866, 19.877], [7.719, 3.021, 20.244], [8.219, 9.435, 19.949], [2.92, 1.433, 24.307], [8.137, 1.63, 18.825], [9.43, 7.88, 20.306], [2.918, 10.499, 22.78], [6.423, 10.497, 22.778], [4.25, 4.503, 17.956], [4.67, 3.834, 22.301], [1.004, 4.866, 18.276], [6.423, 9.125, 24.248], [9.921, 9.124, 24.259], [8.182, 9.086, 22.296], [8.094, 4.249, 18.773], [2.918, 6.686, 24.308], [4.516, 9.403, 18.395], [4.671, 1.11, 22.492], [9.918, 5.244, 22.784], [8.17, 6.362, 22.488], [6.422, 1.432, 24.306], [3.812, 3.66, 14.791], [8.251, 6.287, 19.886], [4.67, 7.832, 23.88], [0.952, 3.998, 20.128], [1.162, 9.086, 22.296], [8.173, 3.836, 22.299], [9.871, 2.692, 20.337], [6.432, 2.984, 16.489], [10.099, 7.624, 15.796], [1.17, 1.113, 22.491], [2.917, 5.245, 22.786], [4.669, 6.359, 22.493], [10.333, 1.208, 18.994], [6.588, 5.173, 20.664], [6.422, 3.874, 24.254], [2.838, 4.775, 20.621], [8.172, 1.113, 22.488], [3.143, 10.025, 20.64], [0.733, 2.658, 14.408], [1.169, 3.835, 22.304], [2.916, 9.125, 24.248], [6.42, 6.684, 24.307], [8.172, 2.58, 23.882], [6.42, 5.246, 22.783], [4.726, 4.677, 19.935], [4.671, 9.084, 22.296], [6.396, 10.286, 20.609], [5.434, 10.493, 14.662], [0.186, 9.322, 16.805], [8.615, 6.688, 18.04], [9.911, 5.286, 20.673], [9.207, 9.794, 18.138], [8.172, 7.832, 23.879], [1.255, 10.314, 18.25], [9.916, 3.872, 24.258], [1.241, 7.121, 14.587], [5.182, 4.599, 15.864], [1.167, 7.833, 23.881], [4.296, 6.84, 19.699], [9.917, 6.68, 24.308], [9.921, 10.494, 22.782], [9.92, 1.429, 24.309], [1.168, 6.361, 22.492], [10.213, 6.08, 17.169], [9.928, 10.438, 20.633], [8.652, 2.16, 15.033], [8.328, 2.983, 17.142], [2.92, 3.875, 24.259], [1.169, 2.579, 23.886], [1.705, 2.318, 19.222], [10.231, 2.209, 17.26], [1.871, 3.054, 16.588], [3.881, 1.219, 19.173], [9.704, 1.141, 12.879], [1.137, 8.67, 20.046], [7.611, 7.139, 12.742], [8.641, 4.514, 13.942], [6.288, 1.874, 14.27], [10.472, 10.674, 15.295], [4.039, 9.797, 16.095], [2.642, 3.961, 12.641], [9.184, 4.6, 16.201], [0.94, 7.617, 17.977], [4.609, 6.481, 16.019], [2.039, 8.595, 15.622], [5.664, 2.841, 19.875], [1.495, 5.627, 15.745], [3.444, 1.371, 16.919], [3.134, 6.641, 17.649]]}, "run_times": ["melt and quench of 2 cells with the learned potential PET-MAD, 64 runs (164 atoms): 2,375 to 5,383 s each on 4 vCPUs (AMD EPYC, Intel Xeon).", "r²SCAN relaxation, 128 runs (164 atoms): 133 to 978 s each on 16 vCPUs (AMD EPYC, Intel Xeon).", "HSE06 single point, 4 runs (164 atoms): 462 to 799 s each on 16 vCPUs (AMD EPYC, Intel Xeon)."]}